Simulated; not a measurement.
{"material": "I4/mcm Mo₂B(101) on P-31m Ta₂N(10-10)", "family": "joints between two conductors", "design": {"substrate": "Ta2N", "film": "Mo2B", "fit": 1}, "method": "One abrupt interface between two stoichiometric slabs in vacuum, at 0 K, with the film strained to the substrate. Indices are on the axes of each space group's standard setting. Each crystal was relaxed beforehand in r²SCAN+rVV10 in VASP. The learned potential PET-MAD ranked its faces and endings, and with D3 chose the arrangement, and but for magnetic metals and some other magnets set the film's thinning and inner displacements and each slab's far face, which DFT holds as they are. r²SCAN+rVV10 in our DFT code (PAW, 480 eV, dipole correction) relaxed up to 6 Å on each side of the interface, and the same atoms of each slab alone, for up to three pairs of endings. The values are those of the pair with the highest work of separation less the cost of its two cuts, which is the potential's less what the bare slabs gain in DFT.", "check_against_measurements": {"summary": "The works were compared with published values for 30 pairs. The 6 pairs of solid elements, whose values rest on estimated surface energies, were 0.27 J/m² off (root mean square), but the 24 of a metal on a carbide, nitride or boride, mostly measured as liquid drops and then raised by 28% (the median by which the solid metals' calculated surface energies exceed their liquids' measured surface tensions), were 1.3 J/m² too high on average, and their differences hardly beat predicting none (1.15 against 1.26 J/m²). The work functions of 41 faces, nearly all of elements, were 0.31 eV off, and 0.11 eV too low on average. Works between other compounds, and the distance, are unchecked. About a fifth of the library was added after this comparison: most of its magnets, ordered alloys and semimetals, every crystal of over 24 atoms, and those with Pr, Nd or a noble gas.", "properties": {"work of separation": {"bar": "missed, with an error in a change of 1.18 J/m², against a bar of 0.45 and 1.44 for predicting no change", "least_change_taken_as_resolved": "1.45 J/m²"}, "contact potential": {"bar": "missed, with an error in a change of 0.41 eV, against a bar of 0.30 and 0.82 for predicting no change", "least_change_taken_as_resolved": "0.45 eV"}}}, "warnings": ["Nothing tests how far the two crystals would react in time, or whether this interface could be grown. Other faces, endings or oxygen contents can give very different values."], "substrate": {"formula": "Ta2N", "space_group": "P-31m", "lattice_lengths_A": [5.279, 5.279, 4.923], "face": "(10-10)", "cells_in_the_ending": 1, "outer_planes_before_relaxing": "Ta₂N, Ta₂N at 1.5 Å", "on_the_relaxed_bare_face": "each element's outermost atom lies at a depth of 0.0 Å for N and 0.1 Å for Ta", "bare_work_function_eV": 4.26}, "film": {"formula": "Mo2B", "space_group": "I4/mcm", "lattice_lengths_A": [5.533, 5.533, 4.753], "face": "(101)", "cells_in_the_ending": 1, "outer_planes_before_relaxing": "MoB, Mo at 0.6 Å, MoB at 1.9 Å, Mo at 2.4 Å", "on_the_relaxed_bare_face": "each element's outermost atom lies at a depth of 0.0 Å for Mo and 0.3 Å for B", "note": "The lattice lengths are the unstrained crystal's, and the bare levels the strained film's.", "bare_work_function_eV": 4.15}, "fit": "4 cells of Mo₂B(101) on 3 of Ta₂N(10-10), with [010] along [1-210], in 78.0 Å² and 165 atoms; the film is strained by +1.2% and −4.6% in the plane and +1.3% along its normal", "values": {"work_of_separation_J_per_m2": 4.53, "shortest_distance_across_A": 2.07, "contact_potential_eV": -0.11}, "standard_errors": {}, "definitions": {"work_of_separation_J_per_m2": "The energy to part the interface into two relaxed slabs, with the film still strained.", "shortest_distance_across_A": "The shortest distance between an atom of the substrate and one of the film.", "contact_potential_eV": "The film's work function less the substrate's, on the bare faces that join."}, "search": ["the learned potential PET-MAD, with D3's dispersion, relaxed 32 placings, and has a work of separation of 4.60 J/m² for this one", "Ta₂N ends, before relaxing and in one cell of its face, in Ta₂N, Ta₂N at 1.5 Å", "Mo₂B ends, before relaxing and in one cell of its face, in MoB, Mo at 0.6 Å, MoB at 1.9 Å, Mo at 2.4 Å"], "other_endings": [], "bonding": "shortest distance across 2.07 Å (Mo–N, the film's atom first); contacts within 1.17 times their covalent radii and 0.7 Å of both atoms' shortest: Mo–N 3.8 per nm² at 2.07–2.21 Å, B–Ta 7.7 per nm² at 2.35–2.74 Å, Mo–Ta 12.8 per nm² at 2.57–3.09 Å", "structure": {"cell_A": [[0.0, 5.279, 0.0], [-14.77, 0.0, 0.0], [0.0, 0.0, 38.4]], "symbols": "Ta Ta N Ta Ta N Ta Ta N Ta Ta N Ta Ta N Ta Ta N Ta Ta N Ta Ta N Ta Ta N Ta Ta N Ta Ta N Ta Ta N Ta Ta N Ta Ta N Ta Ta N Ta Ta N Ta Ta N Ta Ta N Ta Ta N Ta Ta N Ta Ta N Ta Ta N Ta Ta N Ta Ta N Ta Ta N Ta Ta N Ta Ta N Mo B Mo Mo B Mo Mo B Mo Mo B Mo Mo B Mo Mo B Mo Mo B Mo Mo B Mo Mo B Mo Mo B Mo Mo B Mo Mo B Mo Mo B Mo Mo B Mo Mo B Mo Mo B Mo Mo B Mo Mo B Mo Mo B Mo Mo B Mo Mo B Mo Mo B Mo Mo B Mo Mo B Mo Mo B Mo Mo B Mo Mo B Mo Mo B Mo", "substrate_atoms": 81, "positions_from_the_learned_potential_A": [[-8.42, 4.35, 6.73], [-6.36, 0.93, 6.74], [-7.39, 2.64, 6.59], [-6.13, 3.54, 8.11], [-8.64, 1.74, 8.12], [-9.85, 0.0, 8.05], [-6.14, 0.86, 9.65], [-8.64, 4.42, 9.65], [-7.38, 2.64, 9.64], [-8.63, 1.77, 11.17], [-6.14, 3.51, 11.17], [-7.38, 5.28, 11.17], [-6.14, 0.88, 12.69], [-8.63, 4.4, 12.69], [-9.85, 2.64, 12.69], [-6.11, 3.53, 14.29], [-8.63, 1.77, 14.28], [-7.36, 0.02, 14.25], [-8.57, 4.38, 15.78], [-6.15, 0.93, 15.84], [-7.37, 2.64, 15.87], [-6.22, 3.72, 17.43], [-8.6, 1.62, 17.41], [-9.85, 5.16, 17.24], [-5.94, 1.28, 19.04], [-8.94, 4.17, 18.92], [-7.46, 2.7, 18.85], [-3.5, 4.35, 6.73], [-1.43, 0.93, 6.74], [-2.46, 2.64, 6.59], [-1.21, 3.54, 8.11], [-3.71, 1.74, 8.12], [-4.92, 0.0, 8.05], [-1.22, 0.86, 9.65], [-3.71, 4.42, 9.65], [-2.46, 2.64, 9.64], [-3.7, 1.77, 11.17], [-1.22, 3.51, 11.17], [-2.46, 5.28, 11.17], [-1.21, 0.88, 12.69], [-3.71, 4.4, 12.69], [-4.92, 2.64, 12.69], [-1.23, 3.52, 14.2], [-3.71, 1.78, 14.22], [-2.49, 0.0, 14.21], [-3.78, 4.46, 15.74], [-1.23, 0.88, 15.7], [-2.47, 2.7, 15.74], [-1.2, 3.56, 17.23], [-3.75, 1.92, 17.26], [-4.93, 0.13, 17.43], [-1.23, 1.02, 18.65], [-3.43, 4.64, 18.71], [-2.43, 2.79, 18.71], [-13.35, 4.35, 6.73], [-11.28, 0.93, 6.74], [-12.31, 2.64, 6.59], [-11.06, 3.54, 8.11], [-13.56, 1.74, 8.12], [-0.0, 0.0, 8.05], [-11.06, 0.86, 9.65], [-13.56, 4.42, 9.65], [-12.31, 2.64, 9.64], [-13.55, 1.77, 11.17], [-11.07, 3.51, 11.17], [-12.31, 5.28, 11.17], [-11.06, 0.88, 12.69], [-13.56, 4.4, 12.69], [0.0, 2.64, 12.69], [-11.08, 3.49, 14.18], [-13.56, 1.74, 14.18], [-12.31, 5.26, 14.18], [-13.53, 4.38, 15.7], [-10.98, 0.8, 15.66], [-12.3, 2.56, 15.68], [-10.99, 3.32, 17.17], [-13.55, 1.66, 17.15], [-14.74, 5.24, 17.27], [-11.32, 0.59, 18.54], [-13.44, 4.14, 18.68], [-12.29, 2.41, 18.58], [-2.34, 4.9, 31.81], [-3.94, 3.25, 31.52], [-1.64, 2.39, 31.37], [-3.82, 1.43, 30.15], [-5.19, 3.27, 29.96], [-3.1, 4.17, 29.53], [-1.75, 2.31, 28.33], [-14.39, 3.24, 27.96], [-4.76, 2.37, 27.75], [-3.31, 4.12, 26.5], [-1.12, 3.23, 26.22], [-2.63, 1.48, 25.92], [-4.87, 2.33, 24.67], [-2.68, 3.22, 24.42], [-0.52, 2.35, 24.13], [-2.81, 1.48, 22.85], [-4.37, 3.14, 22.4], [-2.12, 4.08, 22.31], [-0.6, 2.37, 21.08], [-5.69, 3.13, 20.98], [-3.64, 2.23, 20.3], [-13.42, 2.26, 31.81], [-0.25, 0.61, 31.52], [-12.71, 5.03, 31.37], [-0.13, 4.07, 30.15], [-1.5, 0.63, 29.96], [-14.18, 1.54, 29.53], [-12.83, 4.95, 28.33], [-10.7, 0.6, 27.96], [-1.07, 5.01, 27.75], [-14.39, 1.48, 26.5], [-12.2, 0.59, 26.22], [-13.71, 4.12, 25.92], [-1.21, 4.99, 24.72], [-13.75, 0.62, 24.45], [-11.55, 5.02, 24.07], [-13.84, 4.16, 22.99], [-0.63, 0.63, 22.68], [-13.18, 1.49, 22.33], [-11.76, 5.06, 21.08], [-2.23, 0.5, 20.74], [-0.04, 4.99, 20.74], [-9.72, 4.9, 31.81], [-11.33, 3.25, 31.52], [-9.02, 2.39, 31.37], [-11.21, 1.43, 30.15], [-12.58, 3.27, 29.96], [-10.49, 4.17, 29.53], [-9.13, 2.31, 28.33], [-7.0, 3.24, 27.96], [-12.14, 2.37, 27.75], [-10.69, 4.12, 26.5], [-8.51, 3.23, 26.22], [-10.01, 1.48, 25.92], [-12.24, 2.37, 24.68], [-10.11, 3.23, 24.29], [-7.95, 2.31, 24.11], [-10.16, 1.5, 22.69], [-11.69, 3.26, 22.49], [-9.44, 4.16, 22.17], [-8.0, 2.27, 20.93], [-13.21, 3.31, 20.99], [-11.07, 2.63, 20.25], [-6.03, 2.26, 31.81], [-7.64, 0.61, 31.52], [-5.33, 5.03, 31.37], [-7.52, 4.07, 30.15], [-8.89, 0.63, 29.96], [-6.8, 1.54, 29.53], [-5.44, 4.95, 28.33], [-3.31, 0.6, 27.96], [-8.45, 5.01, 27.75], [-7.0, 1.48, 26.5], [-4.81, 0.59, 26.22], [-6.32, 4.12, 25.92], [-8.61, 4.96, 24.68], [-6.41, 0.58, 24.42], [-4.21, 4.94, 24.1], [-6.49, 4.06, 22.97], [-7.99, 0.59, 22.62], [-5.81, 1.4, 22.34], [-4.39, 4.94, 21.11], [-9.65, 0.65, 20.44], [-7.22, 4.95, 20.65]], "relaxed_positions_A": [[-8.42, 4.35, 6.73], [-6.36, 0.93, 6.74], [-7.39, 2.64, 6.59], [-6.13, 3.54, 8.11], [-8.64, 1.74, 8.12], [-9.85, 0.0, 8.05], [-6.14, 0.86, 9.65], [-8.64, 4.42, 9.65], [-7.38, 2.64, 9.64], [-8.63, 1.77, 11.17], [-6.14, 3.51, 11.17], [-7.38, 5.28, 11.17], [-6.14, 0.88, 12.69], [-8.63, 4.4, 12.69], [-9.85, 2.64, 12.69], [-6.12, 3.53, 14.28], [-8.62, 1.77, 14.24], [-7.37, 0.01, 14.25], [-8.6, 4.38, 15.79], [-6.14, 0.92, 15.83], [-7.37, 2.66, 15.81], [-6.24, 3.72, 17.45], [-8.59, 1.67, 17.35], [-9.82, 5.21, 17.29], [-5.95, 1.28, 19.04], [-8.92, 4.17, 18.95], [-7.5, 2.64, 18.84], [-3.5, 4.35, 6.73], [-1.43, 0.93, 6.74], [-2.46, 2.64, 6.59], [-1.21, 3.54, 8.11], [-3.71, 1.74, 8.12], [-4.92, 0.0, 8.05], [-1.22, 0.86, 9.65], [-3.71, 4.42, 9.65], [-2.46, 2.64, 9.64], [-3.7, 1.77, 11.17], [-1.22, 3.51, 11.17], [-2.46, 5.28, 11.17], [-1.21, 0.88, 12.69], [-3.71, 4.4, 12.69], [-4.92, 2.64, 12.69], [-1.22, 3.53, 14.2], [-3.71, 1.77, 14.21], [-2.48, 0.0, 14.22], [-3.76, 4.44, 15.75], [-1.22, 0.9, 15.7], [-2.46, 2.69, 15.73], [-1.19, 3.55, 17.27], [-3.75, 1.9, 17.25], [-4.95, 0.1, 17.41], [-1.27, 0.98, 18.68], [-3.45, 4.63, 18.71], [-2.44, 2.76, 18.69], [-13.35, 4.35, 6.73], [-11.28, 0.93, 6.74], [-12.31, 2.64, 6.59], [-11.06, 3.54, 8.11], [-13.56, 1.74, 8.12], [-0.0, 0.0, 8.05], [-11.06, 0.86, 9.65], [-13.56, 4.42, 9.65], [-12.31, 2.64, 9.64], [-13.55, 1.77, 11.17], [-11.07, 3.51, 11.17], [-12.31, 5.28, 11.17], [-11.06, 0.88, 12.69], [-13.56, 4.4, 12.69], [0.0, 2.64, 12.69], [-11.07, 3.5, 14.19], [-13.55, 1.74, 14.18], [-12.3, 5.26, 14.2], [-13.56, 4.37, 15.69], [-11.01, 0.83, 15.68], [-12.31, 2.58, 15.69], [-11.0, 3.36, 17.2], [-13.56, 1.7, 17.18], [-14.74, 5.26, 17.26], [-11.31, 0.62, 18.58], [-13.43, 4.21, 18.7], [-12.3, 2.46, 18.6], [-2.33, 4.9, 31.87], [-3.94, 3.25, 31.58], [-1.63, 2.39, 31.43], [-3.81, 1.43, 30.21], [-5.18, 3.27, 30.03], [-3.09, 4.18, 29.59], [-1.74, 2.32, 28.39], [-14.38, 3.24, 28.02], [-4.75, 2.37, 27.81], [-3.3, 4.12, 26.57], [-1.11, 3.23, 26.28], [-2.62, 1.48, 25.98], [-4.84, 2.34, 24.72], [-2.66, 3.22, 24.47], [-0.51, 2.35, 24.18], [-2.78, 1.47, 22.87], [-4.34, 3.13, 22.45], [-2.1, 4.07, 22.33], [-0.6, 2.34, 21.16], [-5.71, 3.15, 21.02], [-3.65, 2.23, 20.29], [-13.41, 2.26, 31.87], [-0.24, 0.61, 31.58], [-12.7, 5.03, 31.43], [-0.12, 4.07, 30.21], [-1.49, 0.63, 30.03], [-14.17, 1.54, 29.59], [-12.82, 4.95, 28.39], [-10.69, 0.6, 28.02], [-1.06, 5.01, 27.81], [-14.38, 1.48, 26.57], [-12.19, 0.59, 26.28], [-13.7, 4.12, 25.98], [-1.19, 4.99, 24.75], [-13.72, 0.63, 24.52], [-11.53, 5.01, 24.14], [-13.8, 4.16, 23.04], [-0.59, 0.62, 22.75], [-13.16, 1.5, 22.36], [-11.77, 5.09, 21.12], [-2.24, 0.5, 20.76], [-0.05, 4.96, 20.78], [-9.71, 4.9, 31.87], [-11.32, 3.25, 31.58], [-9.01, 2.39, 31.43], [-11.2, 1.43, 30.21], [-12.57, 3.27, 30.03], [-10.48, 4.18, 29.59], [-9.13, 2.32, 28.39], [-6.99, 3.24, 28.02], [-12.14, 2.37, 27.81], [-10.69, 4.12, 26.57], [-8.5, 3.23, 26.28], [-10.0, 1.48, 25.98], [-12.21, 2.37, 24.71], [-10.06, 3.23, 24.36], [-7.92, 2.32, 24.16], [-10.14, 1.54, 22.73], [-11.66, 3.26, 22.52], [-9.43, 4.18, 22.23], [-7.98, 2.27, 20.97], [-13.2, 3.31, 21.03], [-11.04, 2.66, 20.24], [-6.02, 2.26, 31.87], [-7.63, 0.61, 31.58], [-5.32, 5.03, 31.43], [-7.51, 4.07, 30.21], [-8.88, 0.63, 30.03], [-6.79, 1.54, 29.59], [-5.43, 4.95, 28.39], [-3.3, 0.6, 28.02], [-8.44, 5.01, 27.81], [-6.99, 1.48, 26.57], [-4.8, 0.59, 26.28], [-6.31, 4.12, 25.98], [-8.59, 4.97, 24.73], [-6.36, 0.59, 24.5], [-4.19, 4.94, 24.16], [-6.46, 4.08, 23.03], [-7.98, 0.6, 22.66], [-5.81, 1.41, 22.37], [-4.39, 4.94, 21.15], [-9.67, 0.66, 20.54], [-7.19, 4.92, 20.7]], "largest_force_eV_per_A": 0.061}, "run_times": ["structure search with the learned potential PET-MAD and D3 (165 atoms): 333 s on 16 vCPUs (AMD EPYC).", "r²SCAN+rVV10 relaxation of a slab in our DFT code, 3 runs (81 to 165 atoms): 193 to 1,010 s each on 16 vCPUs (AMD EPYC).", "r²SCAN+rVV10 single point of a slab in our DFT code, 3 runs (81 to 165 atoms): 97 to 363 s each on 16 vCPUs (AMD EPYC)."]}